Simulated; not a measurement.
{"material": "amorphous Er₀.₉Si₀.₁O₁.₁₃N₀.₂₈ on GaN", "family": "amorphous insulators on GaN and silicon carbide", "design": {"channel": "GaN", "host": "Er", "guest": "Si", "share": 0.1, "nitrogen": 0.2}, "what": "one periodic stack of amorphous Er₀.₉Si₀.₁O₁.₁₃N₀.₂₈ and GaN(0001), with two interfaces", "formula": "Er40Ga120H18N134O56Si4", "method": "Quenched from the melt with the learned potential PET-MAD, and partly relaxed in r²SCAN (our DFT code) with the channel's inner planes held. The barriers use this stack's line-up, HSE06 edges for the channel, and dielectric-dependent PBE0 edges for the vibrating glass. The channel is two mirrored halves, whose backs are capped with hydrogen and face each other across a gap.", "check_against_measurements": {"summary": "Barriers for holes were compared with 18 photoemission values from three groups, mostly of simple oxides on GaN. A change of insulator within one group's values was 0.63 eV off, against 1.03 eV for predicting no change, but among the metal oxides alone it was hardly better than predicting no change. Barriers for electrons failed the same check (1.6 eV off, no better than no change), and oxynitrides, the interface's own dipole and the other properties are unchecked.", "properties": {"barrier for holes": {"bar": "missed, with an error in a change of 0.63 eV, where 0.5 was allowed and predicting no change gives 1.03", "least_change_taken_as_resolved": "0.65 eV"}}, "failed": {"barrier for electrons": "an error in a change of 1.63 eV, against a bar of 0.50 and 1.60 for predicting no change"}}, "known_limit": "Against 12 measured cases on GaN and SiC, ten of this method's conduction edges were within about 0.8 eV, as often high as low. MgO's was about 3 eV too low, and that of an oxide of Al and Ti 1.5 eV too high. So a change in the barrier for electrons between insulators was no better than predicting none. Where our DFT code holds a lanthanide's 4f shell in the core, it uses pslibrary's PAW files with an added f projector. That projector was set by agreement with VASP, so a repeat in VASP isn't wholly independent.", "caveats": ["The learned potential treated Er as Y. DFT has Er with its 4f shell in the core, so the edges leave out any 4f levels.", "By our own rule, a cell is partly crystallised if its cations' strongest Bragg peak is over half a perfect crystal's. Glassy ones have 0.15 to 0.4 of it, and some lie between.", "The hybrid's gaps of these glasses can miss those of real films by about 2 eV either way. Silica's is 9.9 eV against a measured 8.9 (Afanas'ev and Stesmans, 2000), and MgO's barriers on GaN are 2.3 eV for holes and 0.1 for electrons, against a measured 1.2 and 2.8 (Supardan and colleagues, 2019)."], "quench_ps": 13.8, "partly_crystallised": false, "strongest_bragg_peak_of_the_cations": 0.462, "barriers_ev": {"electrons": 1.483, "holes": -0.458}, "r2scan_gap_at_one_k_point_ev": 1.204, "largest_force_left_ev_angstrom": 0.298, "structure_from_learned_potential": {"lattice_angstrom": [[9.567, 5.524, 0.0], [-9.567, 5.524, 0.0], [0.0, 0.0, 47.263]], "sites_fractional": [["Ga", 0.0077, 0.5052, 0.5953], ["Ga", 0.1744, 0.8345, 0.5922], ["Ga", 0.0112, 0.9919, 0.5975], ["Ga", 0.1582, 0.326, 0.5951], ["Ga", 0.3352, 0.6677, 0.582], ["Ga", 0.3416, 0.1813, 0.5951], ["Ga", 0.4939, 0.5093, 0.5955], ["Ga", 0.668, 0.8412, 0.5938], ["Ga", 0.4993, 0.0097, 0.5935], ["Ga", 0.6738, 0.3422, 0.5985], ["Ga", 0.826, 0.6645, 0.5925], ["Ga", 0.8328, 0.1642, 0.594], ["N", 0.1679, 0.6676, 0.5775], ["N", 0.3346, 0.0085, 0.58], ["N", 0.1684, 0.1657, 0.5808], ["N", 0.3247, 0.4939, 0.5789], ["N", 0.5007, 0.8413, 0.5798], ["N", 0.5094, 0.3483, 0.5815], ["N", 0.6616, 0.6715, 0.5803], ["N", 0.8417, 0.0003, 0.5815], ["N", 0.6688, 0.1715, 0.5809], ["N", 0.8368, 0.5013, 0.5812], ["N", 0.0011, 0.8264, 0.5801], ["N", 0.9975, 0.3336, 0.5807], ["Ga", 0.1632, 0.6663, 0.5367], ["Ga", 0.3336, 0.0019, 0.5387], ["Ga", 0.1666, 0.1655, 0.5396], ["Ga", 0.3323, 0.4951, 0.5374], ["Ga", 0.5036, 0.8379, 0.5374], ["Ga", 0.5023, 0.3354, 0.5399], ["Ga", 0.6658, 0.6668, 0.5389], ["Ga", 0.8362, 0.001, 0.5396], ["Ga", 0.6679, 0.169, 0.5394], ["Ga", 0.8329, 0.4988, 0.5396], ["Ga", 0.9997, 0.8331, 0.5389], ["Ga", 0.9999, 0.3335, 0.5393], ["N", 0.0, 0.5, 0.5252], ["N", 0.1667, 0.8333, 0.5252], ["N", 0.0, 0.0, 0.5252], ["N", 0.1667, 0.3333, 0.5252], ["N", 0.3333, 0.6667, 0.5252], ["N", 0.3333, 0.1667, 0.5252], ["N", 0.5, 0.5, 0.5252], ["N", 0.6667, 0.8333, 0.5252], ["N", 0.5, 0.0, 0.5252], ["N", 0.6667, 0.3333, 0.5252], ["N", 0.8333, 0.6667, 0.5252], ["N", 0.8333, 0.1667, 0.5252], ["Ga", 0.0, 0.5, 0.4837], ["Ga", 0.1667, 0.8333, 0.4837], ["Ga", 0.0, 0.0, 0.4837], ["Ga", 0.1667, 0.3333, 0.4837], ["Ga", 0.3333, 0.6667, 0.4837], ["Ga", 0.3333, 0.1667, 0.4837], ["Ga", 0.5, 0.5, 0.4837], ["Ga", 0.6667, 0.8333, 0.4837], ["Ga", 0.5, 0.0, 0.4837], ["Ga", 0.6667, 0.3333, 0.4837], ["Ga", 0.8333, 0.6667, 0.4837], ["Ga", 0.8333, 0.1667, 0.4837], ["N", 0.1667, 0.6667, 0.4702], ["N", 0.3333, 1.0, 0.4702], ["N", 0.1667, 0.1667, 0.4702], ["N", 0.3333, 0.5, 0.4702], ["N", 0.5, 0.8333, 0.4702], ["N", 0.5, 0.3333, 0.4702], ["N", 0.6667, 0.6667, 0.4702], ["N", 0.8333, 1.0, 0.4702], ["N", 0.6667, 0.1667, 0.4702], ["N", 0.8333, 0.5, 0.4702], ["N", 0.0, 0.8333, 0.4702], ["N", 1.0, 0.3333, 0.4702], ["Ga", 0.1667, 0.6667, 0.4288], ["Ga", 0.3333, 1.0, 0.4288], ["Ga", 0.1667, 0.1667, 0.4288], ["Ga", 0.3333, 0.5, 0.4288], ["Ga", 0.5, 0.8333, 0.4288], ["Ga", 0.5, 0.3333, 0.4288], ["Ga", 0.6667, 0.6667, 0.4288], ["Ga", 0.8333, 1.0, 0.4288], ["Ga", 0.6667, 0.1667, 0.4288], ["Ga", 0.8333, 0.5, 0.4288], ["Ga", 0.0, 0.8333, 0.4288], ["Ga", 1.0, 0.3333, 0.4288], ["N", 0.0, 0.5, 0.4153], ["N", 0.1667, 0.8333, 0.4153], ["N", 0.0, 0.0, 0.4153], ["N", 0.1667, 0.3333, 0.4153], ["N", 0.3333, 0.6667, 0.4153], ["N", 0.3333, 0.1667, 0.4153], ["N", 0.5, 0.5, 0.4153], ["N", 0.6667, 0.8333, 0.4153], ["N", 0.5, 0.0, 0.4153], ["N", 0.6667, 0.3333, 0.4153], ["N", 0.8333, 0.6667, 0.4153], ["N", 0.8333, 0.1667, 0.4153], ["Ga", 0.0, 0.5, 0.3738], ["Ga", 0.1667, 0.8333, 0.3738], ["Ga", 0.0, 0.0, 0.3738], ["Ga", 0.1667, 0.3333, 0.3738], ["Ga", 0.3333, 0.6667, 0.3738], ["Ga", 0.3333, 0.1667, 0.3738], ["Ga", 0.5, 0.5, 0.3738], ["Ga", 0.6667, 0.8333, 0.3738], ["Ga", 0.5, 0.0, 0.3738], ["Ga", 0.6667, 0.3333, 0.3738], ["Ga", 0.8333, 0.6667, 0.3738], ["Ga", 0.8333, 0.1667, 0.3738], ["N", 0.1667, 0.6667, 0.3603], ["N", 0.3333, 1.0, 0.3603], ["N", 0.1667, 0.1667, 0.3603], ["N", 0.3333, 0.5, 0.3603], ["N", 0.5, 0.8333, 0.3603], ["N", 0.5, 0.3333, 0.3603], ["N", 0.6667, 0.6667, 0.3603], ["N", 0.8333, 1.0, 0.3603], ["N", 0.6667, 0.1667, 0.3603], ["N", 0.8333, 0.5, 0.3603], ["N", 0.0, 0.8333, 0.3603], ["N", 1.0, 0.3333, 0.3603], ["H", 0.3333, 1.0, 0.3387], ["H", 0.1667, 0.1667, 0.3387], ["H", 0.3333, 0.5, 0.3387], ["H", 0.5, 0.8333, 0.3387], ["H", 0.6667, 0.6667, 0.3387], ["H", 0.6667, 0.1667, 0.3387], ["H", 0.8333, 0.5, 0.3387], ["H", 0.0, 0.8333, 0.3387], ["H", 1.0, 0.3333, 0.3387], ["Ga", 0.0024, 0.4989, 0.0078], ["Ga", 0.1737, 0.8355, 0.9981], ["Ga", 0.9864, 0.9897, 0.9993], ["Ga", 0.1669, 0.3288, 0.9997], ["Ga", 0.3309, 0.6537, 0.0005], ["Ga", 0.3251, 0.1638, 0.9977], ["Ga", 0.5084, 0.5039, 0.9985], ["Ga", 0.6591, 0.8307, 0.0016], ["Ga", 0.4978, 0.9978, 0.9971], ["Ga", 0.6619, 0.3267, 0.0067], ["Ga", 0.8462, 0.6668, 0.9983], ["Ga", 0.8369, 0.1784, 0.0013], ["N", 0.168, 0.6662, 0.0138], ["N", 0.3353, 0.0036, 0.0128], ["N", 0.1578, 0.158, 0.013], ["N", 0.337, 0.4906, 0.0142], ["N", 0.4912, 0.8281, 0.0141], ["N", 0.4967, 0.3309, 0.0124], ["N", 0.6769, 0.669, 0.0127], ["N", 0.8268, 0.0033, 0.0135], ["N", 0.6641, 0.163, 0.0148], ["N", 0.8319, 0.4954, 0.0136], ["N", 0.0053, 0.8323, 0.0131], ["N", 0.006, 0.3355, 0.0155], ["Ga", 0.1696, 0.6696, 0.0557], ["Ga", 0.3341, 0.001, 0.0539], ["Ga", 0.1656, 0.165, 0.0543], ["Ga", 0.3339, 0.4987, 0.055], ["Ga", 0.4988, 0.8333, 0.0549], ["Ga", 0.4969, 0.3327, 0.055], ["Ga", 0.6679, 0.6669, 0.0544], ["Ga", 0.8329, 0.0001, 0.0549], ["Ga", 0.6655, 0.1636, 0.0559], ["Ga", 0.8328, 0.5011, 0.0565], ["Ga", 0.0015, 0.8339, 0.0544], ["Ga", 0.0012, 0.3318, 0.0566], ["N", 0.0, 0.5, 0.0685], ["N", 0.1667, 0.8333, 0.0685], ["N", 0.0, 0.0, 0.0685], ["N", 0.1667, 0.3333, 0.0685], ["N", 0.3333, 0.6667, 0.0685], ["N", 0.3333, 0.1667, 0.0685], ["N", 0.5, 0.5, 0.0685], ["N", 0.6667, 0.8333, 0.0685], ["N", 0.5, 0.0, 0.0685], ["N", 0.6667, 0.3333, 0.0685], ["N", 0.8333, 0.6667, 0.0685], ["N", 0.8333, 0.1667, 0.0685], ["Ga", 0.0, 0.5, 0.1099], ["Ga", 0.1667, 0.8333, 0.1099], ["Ga", 0.0, 0.0, 0.1099], ["Ga", 0.1667, 0.3333, 0.1099], ["Ga", 0.3333, 0.6667, 0.1099], ["Ga", 0.3333, 0.1667, 0.1099], ["Ga", 0.5, 0.5, 0.1099], ["Ga", 0.6667, 0.8333, 0.1099], ["Ga", 0.5, 0.0, 0.1099], ["Ga", 0.6667, 0.3333, 0.1099], ["Ga", 0.8333, 0.6667, 0.1099], ["Ga", 0.8333, 0.1667, 0.1099], ["N", 0.1667, 0.6667, 0.1234], ["N", 0.3333, 1.0, 0.1234], ["N", 0.1667, 0.1667, 0.1234], ["N", 0.3333, 0.5, 0.1234], ["N", 0.5, 0.8333, 0.1234], ["N", 0.5, 0.3333, 0.1234], ["N", 0.6667, 0.6667, 0.1234], ["N", 0.8333, 1.0, 0.1234], ["N", 0.6667, 0.1667, 0.1234], ["N", 0.8333, 0.5, 0.1234], ["N", 0.0, 0.8333, 0.1234], ["N", 1.0, 0.3333, 0.1234], ["Ga", 0.1667, 0.6667, 0.1649], ["Ga", 0.3333, 1.0, 0.1649], ["Ga", 0.1667, 0.1667, 0.1649], ["Ga", 0.3333, 0.5, 0.1649], ["Ga", 0.5, 0.8333, 0.1649], ["Ga", 0.5, 0.3333, 0.1649], ["Ga", 0.6667, 0.6667, 0.1649], ["Ga", 0.8333, 1.0, 0.1649], ["Ga", 0.6667, 0.1667, 0.1649], ["Ga", 0.8333, 0.5, 0.1649], ["Ga", 0.0, 0.8333, 0.1649], ["Ga", 1.0, 0.3333, 0.1649], ["N", 0.0, 0.5, 0.1784], ["N", 0.1667, 0.8333, 0.1784], ["N", 0.0, 0.0, 0.1784], ["N", 0.1667, 0.3333, 0.1784], ["N", 0.3333, 0.6667, 0.1784], ["N", 0.3333, 0.1667, 0.1784], ["N", 0.5, 0.5, 0.1784], ["N", 0.6667, 0.8333, 0.1784], ["N", 0.5, 0.0, 0.1784], ["N", 0.6667, 0.3333, 0.1784], ["N", 0.8333, 0.6667, 0.1784], ["N", 0.8333, 0.1667, 0.1784], ["Ga", 0.0, 0.5, 0.2198], ["Ga", 0.1667, 0.8333, 0.2198], ["Ga", 0.0, 0.0, 0.2198], ["Ga", 0.1667, 0.3333, 0.2198], ["Ga", 0.3333, 0.6667, 0.2198], ["Ga", 0.3333, 0.1667, 0.2198], ["Ga", 0.5, 0.5, 0.2198], ["Ga", 0.6667, 0.8333, 0.2198], ["Ga", 0.5, 0.0, 0.2198], ["Ga", 0.6667, 0.3333, 0.2198], ["Ga", 0.8333, 0.6667, 0.2198], ["Ga", 0.8333, 0.1667, 0.2198], ["N", 0.1667, 0.6667, 0.2334], ["N", 0.3333, 1.0, 0.2334], ["N", 0.1667, 0.1667, 0.2334], ["N", 0.3333, 0.5, 0.2334], ["N", 0.5, 0.8333, 0.2334], ["N", 0.5, 0.3333, 0.2334], ["N", 0.6667, 0.6667, 0.2334], ["N", 0.8333, 1.0, 0.2334], ["N", 0.6667, 0.1667, 0.2334], ["N", 0.8333, 0.5, 0.2334], ["N", 0.0, 0.8333, 0.2334], ["N", 1.0, 0.3333, 0.2334], ["H", 0.3333, 1.0, 0.2549], ["H", 0.1667, 0.1667, 0.2549], ["H", 0.3333, 0.5, 0.2549], ["H", 0.5, 0.8333, 0.2549], ["H", 0.6667, 0.6667, 0.2549], ["H", 0.6667, 0.1667, 0.2549], ["H", 0.8333, 0.5, 0.2549], ["H", 0.0, 0.8333, 0.2549], ["H", 1.0, 0.3333, 0.2549], ["O", 0.3957, 0.3045, 0.7812], ["Er", 0.5278, 0.968, 0.8716], ["Er", 0.8892, 0.3522, 0.6574], ["O", 0.5526, 0.5988, 0.7882], ["Er", 0.0357, 0.6363, 0.7182], ["O", 0.637, 0.2889, 0.7989], ["O", 0.9259, 0.9506, 0.962], ["O", 0.8264, 0.1489, 0.6337], ["O", 0.9443, 0.7428, 0.7386], ["O", 0.3669, 0.2137, 0.8465], ["Si", 0.2198, 0.5816, 0.7566], ["O", 0.6263, 0.5327, 0.8477], ["O", 0.2969, 0.4908, 0.7479], ["O", 0.295, 0.829, 0.9065], ["N", 0.0412, 0.9599, 0.6364], ["N", 0.2437, 0.5004, 0.6856], ["Er", 0.4131, 0.7812, 0.9372], ["N", 0.9446, 0.9962, 0.7978], ["Er", 0.7287, 0.7116, 0.9426], ["O", 0.3047, 0.5055, 0.8463], ["Er", 0.8193, 0.9634, 0.8775], ["O", 0.9033, 0.1064, 0.9159], ["O", 0.6071, 0.906, 0.9075], ["Er", 0.3486, 0.4466, 0.9347], ["Er", 0.9938, 0.6975, 0.6502], ["Si", 0.5181, 0.1941, 0.648], ["N", 0.5806, 0.8107, 0.8438], ["Er", 0.6476, 0.4021, 0.6942], ["Er", 0.8522, 0.6266, 0.8469], ["O", 0.1422, 0.3084, 0.9613], ["O", 0.0595, 0.4842, 0.746], ["Er", 0.3974, 0.1388, 0.8067], ["O", 0.7831, 0.4043, 0.8572], ["O", 0.7969, 0.6519, 0.6317], ["Er", 0.2121, 0.6376, 0.8778], ["O", 0.4144, 0.0599, 0.7599], ["Er", 0.4306, 0.6286, 0.7109], ["O", 0.2059, 0.8313, 0.9603], ["Er", 0.0307, 0.9315, 0.7099], ["O", 0.1176, 0.2809, 0.7989], ["Er", 0.7233, 0.0264, 0.9442], ["N", 0.0474, 0.5357, 0.6344], ["O", 0.1591, 0.0193, 0.7471], ["Er", 0.5329, 0.6305, 0.8727], ["Er", 0.3877, 0.934, 0.7136], ["O", 0.3033, 0.1707, 0.9588], ["Er", 0.0263, 0.855, 0.7782], ["O", 0.4981, 0.0401, 0.6335], ["Er", 0.2086, 0.9464, 0.869], ["Si", 0.0116, 0.9847, 0.8305], ["O", 0.0632, 0.5391, 0.9144], ["Er", 0.6511, 0.4744, 0.7794], ["O", 0.2803, 0.7227, 0.7368], ["O", 0.1446, 0.9638, 0.9131], ["O", 0.8443, 0.183, 0.7912], ["O", 0.8505, 0.6594, 0.7992], ["Er", 0.7656, 0.2401, 0.8297], ["O", 0.0445, 0.7228, 0.8751], ["N", 0.8126, 0.9019, 0.6878], ["O", 0.8797, 0.6585, 0.9596], ["Er", 0.2381, 0.2992, 0.8658], ["Er", 0.9822, 0.1058, 0.6574], ["O", 0.6022, 0.3677, 0.7382], ["Er", 0.2434, 0.9983, 0.6539], ["O", 0.1456, 0.3053, 0.634], ["O", 0.9835, 0.1517, 0.7497], ["O", 0.4575, 0.1111, 0.8906], ["O", 0.6407, 0.8521, 0.6323], ["Er", 0.0574, 0.7298, 0.9253], ["N", 0.5353, 0.5212, 0.6888], ["Er", 0.4271, 0.8108, 0.8132], ["O", 0.6046, 0.0196, 0.7258], ["Er", 0.6367, 0.9964, 0.6618], ["O", 0.3113, 0.6009, 0.9635], ["O", 0.3113, 0.8276, 0.8499], ["N", 0.4793, 0.1481, 0.6837], ["O", 0.4519, 0.5546, 0.6319], ["Er", 0.0962, 0.326, 0.7162], ["Er", 0.3636, 0.0403, 0.9334], ["Er", 0.2763, 0.6383, 0.6497], ["O", 0.1644, 0.1761, 0.6925], ["O", 0.7417, 0.7399, 0.8984], ["Er", 0.0897, 0.1023, 0.9342], ["O", 0.8471, 0.2367, 0.9642], ["Er", 0.335, 0.3677, 0.6611], ["O", 0.4447, 0.4064, 0.8955], ["Er", 0.7052, 0.7969, 0.807], ["O", 0.8697, 0.8397, 0.8423], ["N", 0.8966, 0.2111, 0.6921], ["Er", 0.5585, 0.3312, 0.8711], ["Er", 0.7993, 0.0309, 0.7215], ["O", 0.4467, 0.8071, 0.6817], ["O", 0.2123, 0.8162, 0.6302], ["O", 0.1658, 0.3064, 0.9079], ["Er", 0.3668, 0.2114, 0.7402], ["O", 0.5427, 0.5191, 0.9601], ["N", 0.6794, 0.3265, 0.6402], ["Er", 0.0031, 0.3347, 0.9297], ["O", 0.14, 0.9483, 0.8207], ["O", 0.6279, 0.8162, 0.9629], ["Er", 0.6237, 0.0924, 0.771], ["O", 0.8815, 0.5245, 0.6856], ["Si", 0.9776, 0.1573, 0.7847], ["Er", 0.6698, 0.7024, 0.6578], ["O", 0.2566, 0.6191, 0.7896], ["N", 0.1458, 0.8327, 0.6905], ["O", 0.3732, 0.6174, 0.905], ["N", 0.0584, 0.0819, 0.8597], ["O", 0.7507, 0.1093, 0.8634], ["N", 0.5168, 0.009, 0.9581], ["Er", 0.3303, 0.4561, 0.7985], ["O", 0.5998, 0.8927, 0.7817], ["O", 0.5282, 0.0459, 0.8208], ["N", 0.3818, 0.2115, 0.6346]]}, "structure_after_r2scan": {"lattice_angstrom": [[9.567, 5.524, 0.0], [-9.567, 5.524, 0.0], [0.0, 0.0, 47.263]], "sites_fractional": [["Ga", 0.0058, 0.5012, 0.5962], ["Ga", 0.1704, 0.836, 0.5929], ["Ga", 0.0058, 0.9933, 0.5968], ["Ga", 0.162, 0.3267, 0.5949], ["Ga", 0.3348, 0.6707, 0.5836], ["Ga", 0.3381, 0.1741, 0.5951], ["Ga", 0.495, 0.504, 0.5953], ["Ga", 0.6673, 0.8356, 0.5916], ["Ga", 0.4984, 0.008, 0.5941], ["Ga", 0.6702, 0.3382, 0.5996], ["Ga", 0.8303, 0.6648, 0.5933], ["Ga", 0.8312, 0.1626, 0.5945], ["N", 0.166, 0.6673, 0.5786], ["N", 0.3343, 0.0049, 0.5797], ["N", 0.1686, 0.1664, 0.5805], ["N", 0.3279, 0.4981, 0.5795], ["N", 0.5009, 0.8416, 0.5793], ["N", 0.507, 0.343, 0.5816], ["N", 0.6634, 0.6663, 0.58], ["N", 0.838, 0.9997, 0.5806], ["N", 0.6679, 0.1706, 0.5813], ["N", 0.8355, 0.4982, 0.5819], ["N", 0.9995, 0.8277, 0.5796], ["N", 0.9983, 0.3312, 0.5811], ["Ga", 0.163, 0.6663, 0.5376], ["Ga", 0.3335, 0.0013, 0.5389], ["Ga", 0.1669, 0.166, 0.5396], ["Ga", 0.3325, 0.4963, 0.5379], ["Ga", 0.5027, 0.8376, 0.5374], ["Ga", 0.5021, 0.3345, 0.5402], ["Ga", 0.6663, 0.6657, 0.5388], ["Ga", 0.8359, 0.0013, 0.5394], ["Ga", 0.6676, 0.1687, 0.5399], ["Ga", 0.8326, 0.4984, 0.5402], ["Ga", 0.9995, 0.8331, 0.539], ["Ga", 0.9998, 0.3331, 0.5397], ["N", 0.0, 0.5, 0.5252], ["N", 0.1667, 0.8333, 0.5252], ["N", 0.0, 0.0, 0.5252], ["N", 0.1667, 0.3333, 0.5252], ["N", 0.3333, 0.6667, 0.5252], ["N", 0.3333, 0.1667, 0.5252], ["N", 0.5, 0.5, 0.5252], ["N", 0.6667, 0.8333, 0.5252], ["N", 0.5, 0.0, 0.5252], ["N", 0.6667, 0.3333, 0.5252], ["N", 0.8333, 0.6667, 0.5252], ["N", 0.8333, 0.1667, 0.5252], ["Ga", 0.0, 0.5, 0.4837], ["Ga", 0.1667, 0.8333, 0.4837], ["Ga", 0.0, 0.0, 0.4837], ["Ga", 0.1667, 0.3333, 0.4837], ["Ga", 0.3333, 0.6667, 0.4837], ["Ga", 0.3333, 0.1667, 0.4837], ["Ga", 0.5, 0.5, 0.4837], ["Ga", 0.6667, 0.8333, 0.4837], ["Ga", 0.5, 0.0, 0.4837], ["Ga", 0.6667, 0.3333, 0.4837], ["Ga", 0.8333, 0.6667, 0.4837], ["Ga", 0.8333, 0.1667, 0.4837], ["N", 0.1667, 0.6667, 0.4702], ["N", 0.3333, 1.0, 0.4702], ["N", 0.1667, 0.1667, 0.4702], ["N", 0.3333, 0.5, 0.4702], ["N", 0.5, 0.8333, 0.4702], ["N", 0.5, 0.3333, 0.4702], ["N", 0.6667, 0.6667, 0.4702], ["N", 0.8333, 1.0, 0.4702], ["N", 0.6667, 0.1667, 0.4702], ["N", 0.8333, 0.5, 0.4702], ["N", 0.0, 0.8333, 0.4702], ["N", 1.0, 0.3333, 0.4702], ["Ga", 0.1667, 0.6667, 0.4288], ["Ga", 0.3333, 1.0, 0.4288], ["Ga", 0.1667, 0.1667, 0.4288], ["Ga", 0.3333, 0.5, 0.4288], ["Ga", 0.5, 0.8333, 0.4288], ["Ga", 0.5, 0.3333, 0.4288], ["Ga", 0.6667, 0.6667, 0.4288], ["Ga", 0.8333, 1.0, 0.4288], ["Ga", 0.6667, 0.1667, 0.4288], ["Ga", 0.8333, 0.5, 0.4288], ["Ga", 0.0, 0.8333, 0.4288], ["Ga", 1.0, 0.3333, 0.4288], ["N", 0.0, 0.5, 0.4153], ["N", 0.1667, 0.8333, 0.4153], ["N", 0.0, 0.0, 0.4153], ["N", 0.1667, 0.3333, 0.4153], ["N", 0.3333, 0.6667, 0.4153], ["N", 0.3333, 0.1667, 0.4153], ["N", 0.5, 0.5, 0.4153], ["N", 0.6667, 0.8333, 0.4153], ["N", 0.5, 0.0, 0.4153], ["N", 0.6667, 0.3333, 0.4153], ["N", 0.8333, 0.6667, 0.4153], ["N", 0.8333, 0.1667, 0.4153], ["Ga", 0.0, 0.5, 0.3738], ["Ga", 0.1667, 0.8333, 0.3738], ["Ga", 0.0, 0.0, 0.3738], ["Ga", 0.1667, 0.3333, 0.3738], ["Ga", 0.3333, 0.6667, 0.3738], ["Ga", 0.3333, 0.1667, 0.3738], ["Ga", 0.5, 0.5, 0.3738], ["Ga", 0.6667, 0.8333, 0.3738], ["Ga", 0.5, 0.0, 0.3738], ["Ga", 0.6667, 0.3333, 0.3738], ["Ga", 0.8333, 0.6667, 0.3738], ["Ga", 0.8333, 0.1667, 0.3738], ["N", 0.1667, 0.6667, 0.3603], ["N", 0.3333, 1.0, 0.3603], ["N", 0.1667, 0.1667, 0.3603], ["N", 0.3333, 0.5, 0.3603], ["N", 0.5, 0.8333, 0.3603], ["N", 0.5, 0.3333, 0.3603], ["N", 0.6667, 0.6667, 0.3603], ["N", 0.8333, 1.0, 0.3603], ["N", 0.6667, 0.1667, 0.3603], ["N", 0.8333, 0.5, 0.3603], ["N", 0.0, 0.8333, 0.3603], ["N", 1.0, 0.3333, 0.3603], ["H", 0.3333, 1.0, 0.3387], ["H", 0.1667, 0.1667, 0.3387], ["H", 0.3333, 0.5, 0.3387], ["H", 0.5, 0.8333, 0.3387], ["H", 0.6667, 0.6667, 0.3387], ["H", 0.6667, 0.1667, 0.3387], ["H", 0.8333, 0.5, 0.3387], ["H", 0.0, 0.8333, 0.3387], ["H", 1.0, 0.3333, 0.3387], ["Ga", 0.003, 0.4993, 0.0067], ["Ga", 0.1748, 0.8366, 0.9974], ["Ga", 0.9893, 0.9915, 0.9988], ["Ga", 0.1685, 0.3303, 0.9992], ["Ga", 0.3322, 0.6555, 0.9997], ["Ga", 0.3248, 0.1629, 0.9961], ["Ga", 0.5095, 0.5065, 0.9973], ["Ga", 0.6602, 0.8364, 0.0011], ["Ga", 0.4968, 0.0019, 0.9957], ["Ga", 0.6629, 0.3271, 0.0054], ["Ga", 0.848, 0.668, 0.9982], ["Ga", 0.8377, 0.1782, 0.0007], ["N", 0.1686, 0.6667, 0.0134], ["N", 0.3348, 0.0047, 0.0125], ["N", 0.1599, 0.1597, 0.0126], ["N", 0.3384, 0.4927, 0.0138], ["N", 0.4915, 0.8311, 0.0135], ["N", 0.4974, 0.3322, 0.0114], ["N", 0.6779, 0.6725, 0.012], ["N", 0.8296, 0.005, 0.0134], ["N", 0.6652, 0.164, 0.0143], ["N", 0.8324, 0.4961, 0.0135], ["N", 0.0066, 0.8334, 0.013], ["N", 0.0067, 0.3362, 0.015], ["Ga", 0.1695, 0.6697, 0.0552], ["Ga", 0.3341, 0.0012, 0.0535], ["Ga", 0.1658, 0.1651, 0.0539], ["Ga", 0.334, 0.4988, 0.0546], ["Ga", 0.4985, 0.8338, 0.0543], ["Ga", 0.4966, 0.3328, 0.0543], ["Ga", 0.6681, 0.6675, 0.0539], ["Ga", 0.8332, 0.0004, 0.0546], ["Ga", 0.6654, 0.1637, 0.0554], ["Ga", 0.8328, 0.5009, 0.0561], ["Ga", 0.0019, 0.8342, 0.0542], ["Ga", 0.0013, 0.3321, 0.0561], ["N", 0.0, 0.5, 0.0685], ["N", 0.1667, 0.8333, 0.0685], ["N", 0.0, 0.0, 0.0685], ["N", 0.1667, 0.3333, 0.0685], ["N", 0.3333, 0.6667, 0.0685], ["N", 0.3333, 0.1667, 0.0685], ["N", 0.5, 0.5, 0.0685], ["N", 0.6667, 0.8333, 0.0685], ["N", 0.5, 0.0, 0.0685], ["N", 0.6667, 0.3333, 0.0685], ["N", 0.8333, 0.6667, 0.0685], ["N", 0.8333, 0.1667, 0.0685], ["Ga", 0.0, 0.5, 0.1099], ["Ga", 0.1667, 0.8333, 0.1099], ["Ga", 0.0, 0.0, 0.1099], ["Ga", 0.1667, 0.3333, 0.1099], ["Ga", 0.3333, 0.6667, 0.1099], ["Ga", 0.3333, 0.1667, 0.1099], ["Ga", 0.5, 0.5, 0.1099], ["Ga", 0.6667, 0.8333, 0.1099], ["Ga", 0.5, 0.0, 0.1099], ["Ga", 0.6667, 0.3333, 0.1099], ["Ga", 0.8333, 0.6667, 0.1099], ["Ga", 0.8333, 0.1667, 0.1099], ["N", 0.1667, 0.6667, 0.1234], ["N", 0.3333, 1.0, 0.1234], ["N", 0.1667, 0.1667, 0.1234], ["N", 0.3333, 0.5, 0.1234], ["N", 0.5, 0.8333, 0.1234], ["N", 0.5, 0.3333, 0.1234], ["N", 0.6667, 0.6667, 0.1234], ["N", 0.8333, 1.0, 0.1234], ["N", 0.6667, 0.1667, 0.1234], ["N", 0.8333, 0.5, 0.1234], ["N", 0.0, 0.8333, 0.1234], ["N", 1.0, 0.3333, 0.1234], ["Ga", 0.1667, 0.6667, 0.1649], ["Ga", 0.3333, 1.0, 0.1649], ["Ga", 0.1667, 0.1667, 0.1649], ["Ga", 0.3333, 0.5, 0.1649], ["Ga", 0.5, 0.8333, 0.1649], ["Ga", 0.5, 0.3333, 0.1649], ["Ga", 0.6667, 0.6667, 0.1649], ["Ga", 0.8333, 1.0, 0.1649], ["Ga", 0.6667, 0.1667, 0.1649], ["Ga", 0.8333, 0.5, 0.1649], ["Ga", 0.0, 0.8333, 0.1649], ["Ga", 1.0, 0.3333, 0.1649], ["N", 0.0, 0.5, 0.1784], ["N", 0.1667, 0.8333, 0.1784], ["N", 0.0, 0.0, 0.1784], ["N", 0.1667, 0.3333, 0.1784], ["N", 0.3333, 0.6667, 0.1784], ["N", 0.3333, 0.1667, 0.1784], ["N", 0.5, 0.5, 0.1784], ["N", 0.6667, 0.8333, 0.1784], ["N", 0.5, 0.0, 0.1784], ["N", 0.6667, 0.3333, 0.1784], ["N", 0.8333, 0.6667, 0.1784], ["N", 0.8333, 0.1667, 0.1784], ["Ga", 0.0, 0.5, 0.2198], ["Ga", 0.1667, 0.8333, 0.2198], ["Ga", 0.0, 0.0, 0.2198], ["Ga", 0.1667, 0.3333, 0.2198], ["Ga", 0.3333, 0.6667, 0.2198], ["Ga", 0.3333, 0.1667, 0.2198], ["Ga", 0.5, 0.5, 0.2198], ["Ga", 0.6667, 0.8333, 0.2198], ["Ga", 0.5, 0.0, 0.2198], ["Ga", 0.6667, 0.3333, 0.2198], ["Ga", 0.8333, 0.6667, 0.2198], ["Ga", 0.8333, 0.1667, 0.2198], ["N", 0.1667, 0.6667, 0.2334], ["N", 0.3333, 1.0, 0.2334], ["N", 0.1667, 0.1667, 0.2334], ["N", 0.3333, 0.5, 0.2334], ["N", 0.5, 0.8333, 0.2334], ["N", 0.5, 0.3333, 0.2334], ["N", 0.6667, 0.6667, 0.2334], ["N", 0.8333, 1.0, 0.2334], ["N", 0.6667, 0.1667, 0.2334], ["N", 0.8333, 0.5, 0.2334], ["N", 0.0, 0.8333, 0.2334], ["N", 1.0, 0.3333, 0.2334], ["H", 0.3333, 1.0, 0.2549], ["H", 0.1667, 0.1667, 0.2549], ["H", 0.3333, 0.5, 0.2549], ["H", 0.5, 0.8333, 0.2549], ["H", 0.6667, 0.6667, 0.2549], ["H", 0.6667, 0.1667, 0.2549], ["H", 0.8333, 0.5, 0.2549], ["H", 0.0, 0.8333, 0.2549], ["H", 1.0, 0.3333, 0.2549], ["O", 0.3914, 0.2887, 0.7752], ["Er", 0.5256, 0.973, 0.8671], ["Er", 0.8734, 0.3429, 0.6588], ["O", 0.537, 0.5673, 0.7945], ["Er", 0.0249, 0.6323, 0.7206], ["O", 0.6096, 0.2997, 0.8074], ["O", 0.9344, 0.9519, 0.9614], ["O", 0.8243, 0.1449, 0.6342], ["O", 0.9369, 0.7406, 0.7405], ["O", 0.3636, 0.2837, 0.8343], ["Si", 0.2197, 0.5714, 0.7558], ["O", 0.649, 0.5671, 0.8507], ["O", 0.3039, 0.4879, 0.7468], ["O", 0.2853, 0.8299, 0.9069], ["N", 0.0316, 0.9765, 0.635], ["N", 0.2499, 0.4666, 0.687], ["Er", 0.4097, 0.7898, 0.9367], ["N", 0.9305, 0.98, 0.7981], ["Er", 0.7377, 0.7285, 0.945], ["O", 0.2811, 0.5241, 0.8471], ["Er", 0.8212, 0.9801, 0.8761], ["O", 0.9011, 0.1109, 0.9156], ["O", 0.5925, 0.9242, 0.9065], ["Er", 0.3504, 0.4534, 0.9333], ["Er", 0.9995, 0.6852, 0.6528], ["Si", 0.5084, 0.1772, 0.6491], ["N", 0.5854, 0.8097, 0.8475], ["Er", 0.6485, 0.3949, 0.6954], ["Er", 0.8597, 0.6214, 0.8458], ["O", 0.1475, 0.3121, 0.9608], ["O", 0.0603, 0.4729, 0.7437], ["Er", 0.3913, 0.1343, 0.8051], ["O", 0.7731, 0.3998, 0.854], ["O", 0.8115, 0.654, 0.6325], ["Er", 0.2093, 0.6336, 0.8795], ["O", 0.4156, 0.0493, 0.7639], ["Er", 0.432, 0.6132, 0.7099], ["O", 0.2067, 0.8324, 0.9597], ["Er", 0.0257, 0.9315, 0.7142], ["O", 0.0969, 0.2662, 0.7892], ["Er", 0.7143, 0.0343, 0.9417], ["N", 0.0409, 0.5198, 0.6358], ["O", 0.1608, 0.0092, 0.7486], ["Er", 0.5511, 0.6491, 0.8782], ["Er", 0.3719, 0.8938, 0.707], ["O", 0.298, 0.1629, 0.9571], ["Er", 0.02, 0.8508, 0.7801], ["O", 0.5032, 0.0312, 0.6344], ["Er", 0.1983, 0.9271, 0.8687], ["Si", 0.0094, 0.9899, 0.831], ["O", 0.065, 0.5397, 0.9168], ["Er", 0.6391, 0.4609, 0.7792], ["O", 0.2722, 0.7115, 0.7355], ["O", 0.1376, 0.9607, 0.912], ["O", 0.8144, 0.149, 0.7857], ["O", 0.8436, 0.6513, 0.7997], ["Er", 0.7493, 0.2329, 0.8259], ["O", 0.0402, 0.7099, 0.8761], ["N", 0.7897, 0.9115, 0.6833], ["O", 0.8806, 0.6603, 0.9596], ["Er", 0.2344, 0.3191, 0.8649], ["Er", 0.9812, 0.1129, 0.6587], ["O", 0.6093, 0.3577, 0.7383], ["Er", 0.2125, 0.0012, 0.6567], ["O", 0.1707, 0.3325, 0.6343], ["O", 0.9605, 0.1041, 0.7457], ["O", 0.4241, 0.1048, 0.8817], ["O", 0.6307, 0.8235, 0.6295], ["Er", 0.0566, 0.7293, 0.9257], ["N", 0.5429, 0.5155, 0.6888], ["Er", 0.4006, 0.7468, 0.8191], ["O", 0.5748, 0.9732, 0.7268], ["Er", 0.6312, 0.9589, 0.6585], ["O", 0.3197, 0.6082, 0.9627], ["O", 0.3043, 0.8164, 0.8506], ["N", 0.4668, 0.1473, 0.6854], ["O", 0.4605, 0.533, 0.6329], ["Er", 0.0989, 0.3174, 0.7192], ["Er", 0.3595, 0.0436, 0.9291], ["Er", 0.257, 0.5636, 0.6484], ["O", 0.1583, 0.1443, 0.6891], ["O", 0.7429, 0.7714, 0.9027], ["Er", 0.0887, 0.1032, 0.9325], ["O", 0.8477, 0.237, 0.9637], ["Er", 0.3491, 0.3494, 0.6631], ["O", 0.4409, 0.4118, 0.892], ["Er", 0.6947, 0.766, 0.8122], ["O", 0.8824, 0.8414, 0.8451], ["N", 0.9113, 0.2274, 0.6932], ["Er", 0.5467, 0.3466, 0.8611], ["Er", 0.7865, 0.0413, 0.7179], ["O", 0.4325, 0.7757, 0.6786], ["O", 0.1922, 0.8263, 0.6311], ["O", 0.1663, 0.3108, 0.9081], ["Er", 0.3801, 0.1798, 0.7378], ["O", 0.5443, 0.5284, 0.9588], ["N", 0.6686, 0.3175, 0.6412], ["Er", 0.0069, 0.3351, 0.9303], ["O", 0.1433, 0.9579, 0.8219], ["O", 0.6341, 0.8339, 0.9623], ["Er", 0.588, 0.0162, 0.7733], ["O", 0.879, 0.5175, 0.6872], ["Si", 0.9538, 0.1285, 0.7808], ["Er", 0.6692, 0.6874, 0.6567], ["O", 0.2438, 0.5948, 0.7891], ["N", 0.1312, 0.8239, 0.6923], ["O", 0.3755, 0.6244, 0.9061], ["N", 0.0515, 0.1048, 0.8572], ["O", 0.7461, 0.1139, 0.8604], ["N", 0.5114, 0.0202, 0.9566], ["Er", 0.3168, 0.414, 0.796], ["O", 0.5642, 0.828, 0.7865], ["O", 0.5261, 0.0376, 0.8192], ["N", 0.3726, 0.1908, 0.6343]]}, "definitions": "The barrier for holes is the channel's valence edge less the insulator's, and that for electrons is the insulator's conduction edge less the channel's. By our own rule, the glass's valence edge passes over one filled level for every 20 anions, which in oxides usually puts it 0.2 to 0.7 eV under the highest, and with nitrogen can put it further. Its conduction edge passes over up to as many empty levels that are spread over fewer than ten atoms.", "run_times": ["r²SCAN and HSE06 on the channel's crystal in our DFT code (4 atoms): 11 s on 16 vCPUs (Intel Xeon).", "melt, quench and vibrations of the glass with PET-MAD, 6 runs (101 atoms): 1,414 to 2,026 s each on 4 vCPUs (AMD EPYC).", "r²SCAN relaxation of the glass in our DFT code, 6 runs (101 atoms): 133 to 715 s each on 16 vCPUs (AMD EPYC, Intel Xeon).", "levels of the glass in our DFT code, once with HSE06 and twice with dielectric-dependent PBE0, 6 runs (101 atoms): 257 to 422 s each on 16 vCPUs (AMD EPYC, Intel Xeon).", "melt and quench of the insulator on the channel with PET-MAD, 10 runs (282 atoms): 724 to 2,826 s each on 16 vCPUs (AMD EPYC, Intel Xeon).", "r²SCAN relaxation of the stack in our DFT code, 10 runs (372 atoms): 563 to 1,812 s each on 16 vCPUs (AMD EPYC, Intel Xeon)."]}